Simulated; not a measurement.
{"formula": "BaAu2SnBi", "space_group": "P2_1/m", "property": "Mössbauer parameters", "of": {"nucleus": "197Au"}, "method": {"name": "r²SCAN+rVV10", "program": "dft", "known_error": "Those of linear gold(I) were 11 to 38% too small, and those of square-planar gold(III) up to 1.9 mm/s off, most of all where the measured one is near zero."}, "notes": ["Spin–orbit coupling is left out, which can move the gradients at and beside Au, Sn and Bi. In our tests it moved some heavy elements' by next to nothing, and Bi's in Bi₂Se₃ by over half.", "The line was fitted to shifts from −1.47 to +2.45 mm/s, so one outside that range may be further off."], "caution": "Some of these results are doubtful; see the notes after them.", "values": {"sites": {"Au1": {"isomer_shift_mm_per_s": null, "quadrupole_splitting_mm_per_s": -1.01, "Vzz_1e21_V_per_m2": -9.49, "asymmetry": 0.1, "Vzz_axis": "towards a neighbouring Sn"}, "Au2": {"isomer_shift_mm_per_s": null, "quadrupole_splitting_mm_per_s": -0.49, "Vzz_1e21_V_per_m2": -4.54, "asymmetry": 0.37, "Vzz_axis": "at 48° to its shortest bond (to Sn)"}}}, "structure": {"cell": {"a": 4.887, "b": 4.854, "c": 11.44, "beta": 90.83}, "sites": [["Ba", "2e", 0.2439, 0.25, 0.2371], ["Au", "2e", 0.2507, 0.25, 0.6504], ["Au", "2e", 0.7848, 0.25, 1.0004], ["Sn", "2e", 0.2791, 0.25, 0.884], ["Bi", "2e", 0.7486, 0.25, 0.5002]], "relaxed_in": "r²SCAN+rVV10", "starting_structure": "a guess, made by putting other elements into another crystal's structure, and relaxing or resizing it with learned potentials"}, "ground_state": {"method": "r²SCAN+rVV10", "program": "dft", "energy_above_hull_meV_per_atom": 0, "magnetic_order": "none"}, "notes_on_the_results": {"notes": ["The parameters are for atoms at rest. Velocities are for the γ ray of 77.3 keV. The splitting has the sign of eQVzz, for the ground level's tabulated quadrupole moment Q of +547 mb (Stone, IAEA, INDC(NDS)-0833, 2021). A site's number counts its element's sites in the structure's order.", "At Au1 the isomer shift comes out as +3.35 mm/s.", "At Au2 the isomer shift comes out as +3.07 mm/s.", "At Au2, a coarser mesh of k-points changes the quadrupole splitting by 0.03 mm/s.", "By Löwdin's projections in the DFT code, Au1's d orbitals hold 9.67 electrons, and dxy + dx²−y² − (dxz + dyz)/2 − dz² is +0.03, with z along the axis of Vzz; Au2's d orbitals hold 9.65 electrons, and dxy + dx²−y² − (dxz + dyz)/2 − dz² is 0.00, with z along the axis of Vzz. These counts move charge from anions to cations, so they compare only between sites with like neighbours, and to about 0.03 electron. A positive imbalance makes Vzz more positive, but uneven p orbitals, which aren't counted, often outweigh it.", "The isomer shift is against a source in Pt, from the density at the nucleus by a straight line that is fitted to the measured shifts of 12 sites. It misses those by nearly a fifth of their range, so the shift isn't given as a value."]}, "run_times": {"this_property": ["r²SCAN+rVV10 single point with electric field gradients (10 atoms, 1,440 k-points): 65 s on 16 vCPUs (Intel Xeon).", "r²SCAN+rVV10 single point with electric field gradients on a coarser k-mesh as a check (10 atoms, 720 k-points): 2.7 min on 4 vCPUs (Intel Xeon).", "r²SCAN+rVV10 single point (10 atoms, 294 k-points): 20 s on 16 vCPUs (AMD EPYC).", "Together these used 33 vCPU-minutes."]}}